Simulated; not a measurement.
{"formula": "CaV2Ru3", "space_group": "P4/mmm", "property": "optical response and colour of a metal", "method": {"name": "r²SCAN", "program": "dft", "known_error": "In our tests on 21 metals, its reflectance near 633 nm missed the measured one by 4 percentage points in the median, but by 19 to 28 in copper, TiN and AuAl₂, and in an earlier test by 38 in VN."}, "notes": ["The spectrum is that of independent particles, without local fields or spin–orbit coupling. The free electrons' damping isn't calculated, but taken as 0.1 eV. The transitions between bands are smeared by 0.1 eV, and their lifetimes, which would smooth peaks and dips, are left out.", "A reflectance is a flat surface's at normal incidence, and the colour is that of its mirror reflection in daylight. They and ε are means over polarisations. The film is free-standing and has that mean ε, and the sunlight is AM1.5G. The sphere is far smaller than the wavelength, and a value for a range is a mean over photon energy. The dip is the lowest clear local minimum from 390 to 750 nm, and its place is only rough.", "The lowest plasmon is taken as the first energy at which ε₁ rises through zero with an ε₂ under 2, or under 5 if that zero is sharp. The strongest peak of energy loss can lie far higher. Over 8 eV ε₁ often grazes zero, so the plasmon can be many eV wide, and another zero could have counted. Its energy hasn't been tested against measurement."], "structure": {"cell": {"a": 3.023, "c": 10.121}, "sites": [["Ca", "1a", 0, 0, 0], ["V", "2g", 0, 0, 0.3452], ["Ru", "1d", 0.5, 0.5, 0.5], ["Ru", "2h", 0.5, 0.5, 0.2189]], "relaxed_in": "r²SCAN", "starting_structure": "a guess, made by putting other elements into a known structure and scaling its cell"}, "values": {"unscreened_plasma_energy_of_free_electrons_eV": 2.95, "least_unscreened_plasma_energy_over_polarisations_eV": 2.52, "polarisation_of_plasmon_and_onset": "across c", "lowest_plasmon_eV": 10.95, "interband_onset_eV": null, "reflectance_percent": {"450 nm": 63, "550 nm": 63, "633 nm": 61, "650 nm": 61}, "permittivity_at_633_nm": {"ε1": 11, "ε2": 41}, "dip_in_reflectance": {"wavelength_nm": 740, "reflectance_percent": 58}, "interband_ε2": {"0.5 eV": 43, "0.75 eV": 54, "1 eV": 48, "1.25 eV": 49, "1.5 eV": 36, "2 eV": 41, "3 eV": 25, "5 eV": 8.9}, "colour_CIELAB": {"L*": 83, "a*": -1, "b*": 0, "C*": 1}, "sunlight_absorbed_by_an_opaque_piece_percent": 38, "daylight_through_a_10_nm_film_percent": 10, "width_of_hyperbolic_range_eV": 0.0, "absorption_of_a_small_sphere_in_water_um2_per_um3": {"400 to 700 nm": 8.0, "700 to 1350 nm": 3.0}, "mean_interband_ε2_from_800_to_2500_nm": 46}, "ground_state": {"method": "r²SCAN", "program": "dft", "energy_above_hull_meV_per_atom": 71, "magnetic_order": "none"}, "notes_on_the_results": {"notes": ["The free electrons' plasma energy is 2.95 eV (3.1 across c and 2.5 along c). The plasmon is given for light polarised across c, where the crystal conducts best. That polarisation's ε₁ first rises through zero at 0.45 eV, but with an ε₂ of 55 that is too damped to count as a plasmon. The lowest zero that is sharp, or has little loss, is the plasmon at 10.95 eV.", "Up to 8 eV, the mean ε₂ of the transitions between bands has local peaks of 56 at 0.8 eV and 42 at 2.0 eV. For light polarised across c, the ε₂ of the transitions between bands is already over 1 at 0.3 eV, the lowest energy that is looked at, so no onset is given. A clear window, in which it stays under 1 just above the plasmon, is looked for only where the plasmon lies under 5 eV.", "At 633 nm, depending on the polarisation, it reflects 63% across c and 59% along c, a contrast of 4 points.", "The absorption of a small sphere of it in water has no strong, clear peak between 0.5 and 5 eV, but rises to 49 μm² per μm³ by 5 eV. The sphere's plasmon needs ε₁ near −3.5 and a small ε₂.", "From 2.28 eV to 2.41 eV, ε₁ is negative for one polarisation and positive for another, and that is the widest of several such stretches. But to count as hyperbolic it has to be larger in size than ε₂ in both, and no such range is 0.05 eV wide. Within that stretch it comes nearest at 2.34 eV, where ε is 2.6 + 40i across c and −2.2 + 33i along c."]}, "run_times": {"this_property": ["r²SCAN single point with independent-particle optics (6 atoms, 588 k-points, 147-point k-mesh for the optics, 102 bands, k·p interpolation between the k-points): 57 s on 4 vCPUs (AMD EPYC)."]}}